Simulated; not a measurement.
{"formula": "ScCoSi2", "space_group": "Immm", "property": "relaxed structure and formation energy", "method": {"name": "r²SCAN", "program": "dft", "known_error": "On alloys and other crystals with few anions or none in our tests, it missed measured formation enthalpies by 0.05 eV per atom and volumes by 1.5% on average. Its competing phases and elements may have used any of our builds. Put on one zero, their energies agreed within 0.13 meV per atom in nine of ten, but about one magnetic run in fifty ended in another state."}, "notes": ["A learned potential took the relaxation's first steps, and DFT finished it. No distortion of lower symmetry was looked for, except any that an order of spins or orbitals brings, so the crystal may be unstable against one.", "The hull is built from a list of measured and predicted phases of these elements, in the same method. Most of those were relaxed by a learned potential and then loosely by DFT, which in a few left the potential's cell as it was.", "In our tests the cohesive energies of 22 transition metals missed by 0.4 eV per atom on average, and a compound carries its elements' errors in proportion.", "The states at the Fermi level are averaged over about 0.1 eV.", "A label such as Sc1 counts that element's sites, in the structure's order.", "The formation energy is relative to hcp Sc (ferromagnetic in r²SCAN, unlike the real metal; the moments lower that metal by about 40 meV per Sc atom), ferromagnetic fcc Co (lower in r²SCAN than its usual form) and diamond Si.", "r²SCAN puts the magnetic metals Cr, Fe and Co too low in energy beside many of their compounds, so one that has been made can seem unstable, most of all where that element is among its competing phases. In our tests, the formation energies of CoSb, Co₂P, Zr₂Co, HfCo₂, FeGe, FeSi and Cr₃Si lay about 0.1 to 0.2 eV per atom above measured ones, but those of Pt's alloys with Cr or Fe (CrPt₃, FePt, FePt₃ and Fe₃Pt) lay about as far below."], "values": {"formation_energy_eV_per_atom": -0.676, "energy_above_hull_meV_per_atom": 49, "cohesive_energy_eV_per_atom": 5.2, "band_gap_eV": 0.0, "states_at_fermi_level_per_eV_per_atom": 0.36, "unenhanced_sommerfeld_coefficient_mJ_per_K2_per_mol_of_atoms": 0.86, "density_g_per_cm3": 4.57, "volume_Å3_per_atom": 14.54, "magnetic_order": "none", "dimensions_of_bonding": 3, "is_polar": false, "nearest_neighbours_Å": {"Co–Si": 2.22, "Sc–Si": 2.72, "Sc–Co": 2.89}, "neighbours": {"Sc1": "4 Co at 2.89 Å, 10 Si (4 at 2.97, 2 at 3.02 and 4 at 3.15 Å) and 2 Sc at 3.61 Å", "Sc2": "9 Si (6 at 2.72, 2 at 2.77 and 1 at 3.05 Å), 6 Co at 2.96 Å and 2 Sc at 3.61 Å", "Co": "5 Si at 2.22 to 2.40 Å and 5 Sc (2 at 2.89 and 3 at 2.96 Å)", "Si1": "2 Co at 2.23 Å (133° apart), 1 Si at 2.48 Å and 5 Sc (1 at 3.05 and 4 at 3.15 Å) [4 more Si at 2.88 Å]", "Si2": "2 Co at 2.26 Å, 1 Si at 2.30 Å and 6 Sc (2 at 2.72 and 4 at 2.97 Å)", "Si3": "3 Co (2 at 2.22 and 1 at 2.40 Å), 5 Si (1 at 2.62, 2 at 2.87 and 2 at 2.88 Å) and 4 Sc (2 at 2.72, 1 at 2.77 and 1 at 3.02 Å)"}, "shortest_distances_of_other_pairs_Å": {"Co–Co": 3.62}, "lowest_mixture_of_other_formulas": [{"formula": "Sc2Co3Si5", "space_group": "C2/c", "share_of_atoms": 0.833, "formation_energy_eV_per_atom": -0.679, "structure_is_from": "the Materials Project"}, {"formula": "ScSi", "space_group": "Cmcm", "share_of_atoms": 0.167, "formation_energy_eV_per_atom": -0.87, "structure_is_from": "the Materials Project"}], "energy_above_that_mixture_meV_per_atom": 34}, "structure": {"cell": {"a": 3.891, "b": 8.153, "c": 14.66}, "sites": [["Sc", "4g", 0, 0.2369, 0], ["Sc", "4i", 0, 0, 0.2078], ["Co", "8l", 0, 0.2507, 0.3542], ["Si", "4i", 0, 0, 0.4155], ["Si", "4j", 0.5, 0, 0.0785], ["Si", "8l", 0, 0.3396, 0.1981]], "relaxed_in": "r²SCAN", "before_relaxation": {"source": "a calculated one from the Alexandria database", "space_group": "Immm", "cell": {"a": 3.89, "b": 8.203, "c": 14.814}, "sites": [["Sc", "4g", 0, 0.2381, 0], ["Sc", "4i", 0, 0, 0.2066], ["Co", "8l", 0, 0.251, 0.3548], ["Si", "4i", 0, 0, 0.4162], ["Si", "4j", 0.5, 0, 0.078], ["Si", "8l", 0, 0.3408, 0.1995]]}}, "notes_on_the_results": {"notes": ["The crystal lies 49 meV per atom above another structure of this formula, one from our own calculations in space group P6_3/mmc. That structure has a formation energy of −0.726 eV per atom and 14.2 Å³ per atom, and is listed with 8 atoms in its primitive cell. On its own mesh of k-points, that structure's gap is zero in r²SCAN.", "No lower state came from starting with parallel or opposed spins."]}, "run_times": {"relaxation_and_ground_state": ["The learned potential PET-OMat, first guess at the structure, which DFT may not use (16 atoms): 8 s on 4 vCPUs (AMD EPYC).", "r²SCAN single point, 3 runs (16 atoms): from 16 s (135 k-points, light settings) to 26 s (48 k-points, spin-polarised) on 4 vCPUs (Intel Xeon), summing to 62 s.", "r²SCAN single point, 9 runs: from 9 s (16 atoms, 135 k-points, spin-polarised, light settings) to 37 s (32 atoms, 96 k-points, spin-polarised, light settings) on 16 vCPUs (Intel Xeon), summing to 2.5 min.", "r²SCAN relaxation (16 atoms, 192 k-points, 5 steps): 26 s on 16 vCPUs (Intel Xeon).", "r²SCAN single point with band energies (16 atoms, 225 k-points, bands at 193 k-points): 25 s on 16 vCPUs (Intel Xeon).", "Together these used 59 vCPU-minutes."]}}